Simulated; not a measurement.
{"formula": "YFe2B2", "space_group": "I4/mmm", "property": "magnetocrystalline anisotropy and orbital moments", "method": {"name": "r²SCAN with spin–orbit coupling, in the projected form, by second variation, summed by tetrahedra", "program": "dft", "known_error": "On 20 ferromagnetic metals in our tests, given their measured structures and orders, it had the measured easy direction for 16 and the anisotropy constant within a factor of two for 10, but another order can reverse its sign. r²SCAN has no unique form for spins that can tilt. On 60 random magnets with small cells, in the DFT code but with smearing, older PAW data and coarser k-meshes, the spin–orbit part in its multicollinear form, which we trust less, differed from the projected form's by a median of 21%, and had the other sign for 6. In the projected form, second variation came within 10% of self-consistent runs for 56 of the 58 of those that had both."}, "notes": ["These values belong to the calculated collinear order, which may well not be the real one, and another order would have others.", "The anisotropy field is 2K/M, the magnetic hardness is √(K/μ₀M²), and the bound on the energy product is for a coercivity as large as that field.", "The anisotropy is for 0 K, and includes the dipolar energy. We haven't tested the orbital moments against measurements.", "The remaining notes are on the crystal's structure and ground state.", "r²SCAN puts the magnetic metals Cr, Fe and Co too low in energy beside many of their compounds, so one that has been made can seem unstable, most of all where that element is among its competing phases.", "r²SCAN can give a metal moments that are too large, or that the real one lacks, and can choose the wrong order."], "caution": "The crystal's structure or ground state is in some doubt; see the notes after the results.", "structure": {"cell": {"a": 3.461, "c": 9.954}, "sites": [["Y", "2a", 0, 0, 0], ["Fe", "4d", 0, 0.5, 0.25], ["B", "4e", 0, 0, 0.3667]], "relaxed_in": "r²SCAN", "starting_structure": "a calculated one from the Materials Project"}, "values": {"anisotropy_constant_MJ_per_m3": 1.91, "anisotropy_energy_meV_per_magnetic_atom": 0.35, "easy_axis": "c", "direction_is_clear_of_the_k_point_error": true, "anisotropy_field_T": 8.3, "magnetic_hardness_parameter": 2.68, "bound_on_the_energy_product_kJ_per_m3": 66, "spin_magnetisation_T": 0.58, "orbital_moments_μB": {"spins along c": {"Y": -0.001, "Fe": 0.043, "B": -0.002}, "spins along a": {"Y": -0.008, "Fe": 0.045, "B": -0.002}}}, "ground_state": {"method": "r²SCAN", "program": "dft", "energy_above_hull_meV_per_atom": 48, "magnetic_order": "ferromagnetic", "kind_of_order_is_decided_in_this_method": false}, "notes_on_the_results": {"notes": ["Spin–orbit coupling is added to the collinear state by second variation. In r²SCAN the spin moments within atomic spheres are Y −0.07, Fe 1.70, B −0.14 μB.", "The easy axis is c. Spins at right angles to it, along a, cost 0.355 meV per magnetic atom more, so K = 1.91 MJ/m³, to within about 0.03 from the k-points and how they are summed.", "In meV per magnetic atom, the energy along a less that along c is made of +0.40 from spin–orbit coupling in second variation with smearing, +0.00 from removing the smearing and −0.04 from the dipolar fields between the atoms (without a sample's shape). Half the change in each element's spin–orbit energy is Y +0.03, Fe +0.37, B +0.00. That splits what two elements cause together equally between them, and would add up to the first part if second order were exact.", "Orbital moments are means over a site's atoms, projected on orthogonalised (Löwdin) atomic orbitals, in second variation, and positive where parallel to the atom's spin.", "The dipolar part is summed over the spin density of the run without spin–orbit coupling. It leaves out each atom's field on itself, taking an atom to be all the points that lie nearest to it.", "In its projected form, r²SCAN sees the spin density only along the direction that is being tested, so a tilt of the spins away from that direction has no exchange field.", "The finest k-mesh has 6,912 points. The directions' energies are summed on it by tetrahedra, which have no smearing but converge more slowly with the k-mesh. The density, the spin and orbital moments and the elements' shares have a Gaussian smearing of 0.1 eV. The PAW data and the cutoff, of 561 eV, are the defaults of the DFT code.", "The remaining notes are on the crystal's structure and ground state.", "Learned potentials relaxed some other structures of this formula and put them higher, and DFT didn't calculate them, so one may still be lower.", "The magnetic order is undecided, since the lowest states are too close to rank with confidence."]}, "run_times": {"this_property": ["r²SCAN single point (5 atoms, 864 k-points, spin-polarised): 12 s on 4 vCPUs (Intel Xeon).", "NumPy and SciPy, dipolar sum over the spin density: 3 s on 4 vCPUs (Intel Xeon).", "r²SCAN single point with force-theorem magnetic anisotropy, continued from the converged state (5 atoms, 864 k-points, 6,912-point k-mesh for the non-self-consistent bands, spin-polarised): 1.9 min on 4 vCPUs (Intel Xeon).", "Together these used 8.7 vCPU-minutes."]}}